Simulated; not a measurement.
{"formula": "CsCdAuS2", "space_group": "Cmme", "property": "the gap in a hybrid whose share of exact exchange follows the crystal's screening", "method": {"name": "a dielectric-dependent hybrid, starting from the crystal as relaxed in r²SCAN+rVV10", "program": "dft", "run_in": "DD-r²SCANH with spin–orbit coupling", "in_general": "DD-r²SCANH is r²SCAN with a share 1/ε∞ of exact exchange at every range. Elements beyond Ni bring spin–orbit coupling, except beside some lanthanides. Zero-point motion, narrowing wide gaps by up to 1 eV, is omitted. Allowing for both, over 39 solids (Riemelmoser et al., 2026, Nat. Commun. 17, 8323) its mean error was 0.1 eV for gaps under 4.5 eV and 0.4 above. HSE06 rivals it only below 2 eV. The DFT code gives the permittivity and the levels, and our own scripts find the band edges among them.", "caveats": ["This hybrid has no fitted number, but its authors chose r²SCAN as its base by agreement with measured band gaps, and this crystal may have been among those compared."]}, "structure": {"cell": {"a": 6.532, "b": 13.949, "c": 6.056}, "sites": [["Cs", "4g", 0, 0.25, 0.2713], ["Cd", "4a", 0.25, 0, 0], ["Au", "4d", 0, 0, 0.5], ["S", "8m", 0, 0.1103, 0.7869]], "relaxed_in": "r²SCAN+rVV10", "starting_structure": "a measured one from the Crystallography Open Database"}, "values": {"band_gap_by_DD-r²SCANH_in_eV": 3.6, "excess_of_the_least_direct_gap_over_the_band_gap_by_DD-r²SCANH_in_eV": 0.17, "electronic_permittivity_by_r²SCAN": 4.87}, "notes_on_the_results": {"notes": ["The DFT code calculated the crystal as relaxed in r²SCAN+rVV10, with no atom moved, in the dielectric-dependent hybrid DD-r²SCANH, which here is r²SCAN with 20.5% exact exchange at every range.", "That share is the inverse of the electronic permittivity, which by perturbation theory in r²SCAN is 4.87, the mean of the principal values 4.21, 5.10 and 5.31.", "Band gap in DD-r²SCANH, with spin–orbit coupling: 3.60 eV, indirect, from the zone-boundary point k = (0, 0, 0.5) to the zone-boundary point k = (0, 1, 0). The least direct gap is 3.77 eV, at the zone-boundary point k = (0, 1, 0). Without the coupling the band gap is 3.75 eV. The change that the coupling makes was found on a coarser k-mesh. Here k is in the reciprocal axes of the conventional cell."]}, "run_times": {"this_calculation": ["r²SCAN DFPT permittivity and Born charges with their ground state (10 atoms, 48 k-points, 48-point k-mesh for the density and further k-points of its own for the field's response): 31 s on 16 vCPUs (AMD EPYC).", "r²SCAN-based global hybrid single point with band energies, 2 runs (10 atoms): 43 s (3×3×3 k-mesh, bands at 7 k-points) and 1.8 min (36 k-points, bands at 5 k-points) on 16 vCPUs (AMD EPYC).", "r²SCAN+SOC single point with band energies (10 atoms, 24 k-points, with a search for the band edges over many further k-points): 9 s on 16 vCPUs (AMD EPYC).", "r²SCAN-based global hybrid+SOC single point with band energies (10 atoms, 3×3×3 k-mesh, bands at 2 k-points): 4.8 min on 16 vCPUs (AMD EPYC).", "Together these used 2.1 vCPU-hours."]}}